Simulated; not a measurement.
{"formula": "Zn4TeSe3", "space_group": "R3m", "property": "surface energy and band edges", "of": {"face": "(1 0 -1 16)", "terminations": ["Zn4TeSe3, with Zn4TeSe3 at 2.03 Å beneath it as cut", "Zn4TeSe3, with Zn4TeSe3 at 2.03 Å beneath it as cut"]}, "method": {"name": "r²SCAN+rVV10 on a slab, with HSE06 for the band edges that are marked so", "program": "dft", "known_error": "In our tests on ten faces, ionisation energies were on average 0.4 eV off in HSE06 and 0.8 in r²SCAN, and up to 1.1 and 1.7 too low (MgO), and seven faces' affinities 0.3 and 0.4 eV off on average, and up to 0.9 and 1.2; the surface energy is untested."}, "notes": ["The cut breaks 6.4 Zn–Se (2.43 to 2.47 Å) and 2.1 Zn–Te (2.56 to 2.63 Å) bonds per nm², for the two new faces together.", "The slab's two sides end in the same planes, but their atoms may lie differently, so its energy and stress are their means, and any pair of numbers has one for each.", "The slab is bare and stoichiometric. A learned potential (PET-OMat) chose its cut and starting positions, from which r²SCAN+rVV10 relaxed it, with its middle held. A reconstruction may have been missed.", "The remaining notes are on the crystal's structure and ground state.", "Without spin–orbit coupling, a narrow gap in r²SCAN+rVV10 of a compound of Sb, Te, Hg or Tl can be too wide as well as too narrow.", "With spin–orbit coupling a gap in r²SCAN+rVV10 is usually too narrow, so it needn't be nearer the real one than the gap without."], "values": {"mean_surface_energy_J_per_m2": 0.49, "ionisation_energy_eV": [5.19, 5.19], "electron_affinity_eV": [4.18, 4.19], "ionisation_energy_hse06_eV": [5.45, 5.45], "electron_affinity_hse06_eV": [3.93, 3.93], "mean_tensile_surface_stress_averaged_over_directions_N_per_m": 0.4, "outer_atoms_move_out_from_slab_middle_A": [{"Zn": {"least": -0.55, "greatest": -0.43}, "Se": 0.09, "Te": 0.4}, {"Zn": {"least": -0.58, "greatest": -0.33}, "Se": 0.1, "Te": 0.38}]}, "structure": {"cell": {"a": 4.07, "c": 39.843}, "sites": [["Zn", "3a", 0, 0, 0], ["Zn", "3a", 0, 0, 0.2418], ["Zn", "3a", 0, 0, 0.4943], ["Zn", "3a", 0, 0, 0.7469], ["Te", "3a", 0, 0, 0.3077], ["Se", "3a", 0, 0, 0.061], ["Se", "3a", 0, 0, 0.5557], ["Se", "3a", 0, 0, 0.8083]], "relaxed_in": "r²SCAN+rVV10", "starting_structure": "a calculated one from the Alexandria database", "slab": {"atoms": 72, "thickness_A": 18.3, "surface_cell": {"a": 4.07, "b": 23.02, "gamma": 90.0}}}, "ground_state": {"method": "r²SCAN+rVV10", "program": "dft", "energy_above_hull_meV_per_atom": 23, "magnetic_order": "none"}, "notes_on_the_results": {"notes": ["The values leave out spin–orbit coupling, which takes the crystal's gap from 1.01 to 0.74 eV, and can move both band edges."]}, "run_times": {"this_property": ["The learned potential PET-OMat, first guess at the structure, which DFT may not use (8 atoms): 8 s on 4 vCPUs (AMD EPYC).", "The learned potential PET-OMat, screening and relaxations of candidate slabs, 4 runs (at most 128 atoms): from 53 s (1 face) to 3.3 min (13 faces) on 16 vCPUs (AMD EPYC), summing to 6.6 min.", "r²SCAN+rVV10 relaxation in a fixed cell, 2 runs (48 atoms, cell with vacuum, 4 steps): 4 s (6 k-points) and 5 s (4 k-points) on one H100 GPU.", "r²SCAN+rVV10 relaxation in a fixed cell, 2 runs (72 atoms, cell with vacuum): 59 s (4 k-points, 4 steps) and 96 s (6 k-points, 5 steps) on 16 vCPUs (AMD EPYC).", "r²SCAN+rVV10 single point, 6 runs: from 10 s (8 atoms, 72 k-points) to 87 s (48 atoms, 6 k-points, cell with vacuum) on 4 vCPUs, summing to 3.1 min.", "r²SCAN+rVV10 single point, 15 runs: from 18 s (48 atoms, 3 k-points, cell with vacuum) to 6.2 min (72 atoms, 40 k-points, cell with vacuum) on 16 vCPUs, summing to 29 min.", "r²SCAN+rVV10 single point with band energies, 2 runs (72 atoms, cell with vacuum): 2.2 min (5 k-points, bands at 15 k-points) and 2.7 min (6 k-points, bands at 17 k-points) on 16 vCPUs (AMD EPYC).", "r²SCAN+rVV10 single point with band energies, 2 runs (8 atoms, bands at 1 k-point): 9 s (49 k-points) and 10 s (100 k-points) on 4 vCPUs (AMD EPYC).", "HSE06 single point (8 atoms, 100 k-points): 15 s on 16 vCPUs (AMD EPYC).", "HSE06 single point, 2 runs (48 atoms, cell with vacuum): 8.2 min (2 k-points) and 20 min (3 k-points) on 16 vCPUs (AMD EPYC).", "Together these used 19 vCPU-hours and 9 s of an H100.", "These runs were for 6 cuts of its faces together."]}}